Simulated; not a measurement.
{"formula": "SrLaAgTe3", "space_group": "Cmcm", "property": "band gap under pressure", "method": {"name": "r²SCAN+rVV10, from cells of slightly less and more volume with the shape and atoms relaxed, at 0 K", "program": "dft", "known_error": "In our tests of r²SCAN on nine mostly stiff crystals without moments, the gap's dE/d ln V was on average 1.0 eV from the measured one and its dE/dP 7 meV per GPa, though a soft crystal's error per GPa can be many times that."}, "notes": ["The slopes leave out spin–orbit coupling, which can change them.", "The remaining notes are on the crystal's structure and ground state.", "r²SCAN+rVV10 puts Cu's and Ag's filled d levels too high, so such a compound's gap is typically 0.6 to 1.1 eV too narrow, and can close.", "With spin–orbit coupling a gap in r²SCAN+rVV10 is usually too narrow, so it needn't be nearer the real one than the gap without."], "caution": "Some of these results are doubtful; see the notes after them.", "structure": {"cell": {"a": 4.508, "b": 14.776, "c": 11.766}, "sites": [["Ag", "4c", 0, 0.4744, 0.25], ["Sr", "4c", 0, 0.7579, 0.25], ["La", "4a", 0, 0, 0], ["Te", "4c", 0, 0.0909, 0.25], ["Te", "8f", 0, 0.3536, 0.0668]], "relaxed_in": "r²SCAN+rVV10", "starting_structure": "a calculated one from the Alexandria database"}, "values": {"gap_slope_with_pressure_meV_per_GPa": -37.7, "gap_slope_with_log_volume_eV": 1.43, "least_direct_gap_slope_with_log_volume_eV": 0.95, "hydrostatic_bulk_modulus_GPa": 37.9}, "ground_state": {"method": "r²SCAN+rVV10", "program": "dft", "energy_above_hull_meV_per_atom": 15, "band_gap_eV": 1.3, "band_gap_with_spin_orbit_eV": 1.12, "magnetic_order": "none"}, "notes_on_the_results": {"notes": ["With 2% less and more volume (steps of 0.02 in ln V), and the shape and atoms relaxed, the pressure changes by +0.79 and −0.72 GPa, which is a bulk modulus of 37.9 GPa. Each 1% of volume changes a by 0.26%, b by 0.36% and c by 0.38%.", "The r²SCAN+rVV10 gap changes by −29 meV when squeezed and by +28 meV when stretched, so dE/d ln V is 1.43 eV and dE/dP is −37.7 meV per GPa.", "The least direct gap changes by −20 meV when squeezed and by +18 meV when stretched, so its dE/d ln V is 0.95 eV and its dE/dP is −25.1 meV per GPa.", "In this method a strain lowers the structure's energy, so it is mechanically unstable, and these results are for it with its symmetry kept.", "A slope of under 1 eV in the volume is within the method's error, so even its sign is unsure."]}, "run_times": {"this_property": ["r²SCAN+rVV10 relaxation in a fixed cell, 6 runs (12 atoms, 120 k-points): from 11 s (1 step) to 40 s (4 steps) on 16 vCPUs (AMD EPYC), summing to 2.3 min.", "r²SCAN+rVV10 single point with band energies, 3 runs (12 atoms, 24 k-points, bands at 55 k-points): 12 to 14 s each on 16 vCPUs (AMD EPYC), summing to 39 s.", "Together these used 47 vCPU-minutes."]}}